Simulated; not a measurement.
{"formula": "TaCoIr2", "space_group": "P4/mmm", "property": "electric field gradients and quadrupole couplings", "method": {"name": "r²SCAN", "program": "dft", "known_error": "These runs use the DFT code's usual PAW data, as the ground state did."}, "notes": ["The gradients are for atoms at rest. Vzz is the tensor's principal value of largest size. A coupling is the size of eQVzz/h, for the isotope's tabulated quadrupole moment Q (Stone, IAEA, INDC(NDS)-0833, 2021).", "Spin–orbit coupling is left out, which can move the gradients at and beside Ta and Ir. In our tests it moved some heavy elements' by next to nothing, and Bi's in Bi₂Se₃ by over half.", "The gradients are those of the magnetic state, whose order, uneven filling of the orbitals or slight distortion can give a site a gradient or an asymmetry that the structure's symmetry forbids. Where it makes a site's atoms differ, the largest is given. An NQR line leaves out the hyperfine field of that order, which would split it.", "The remaining notes are on the crystal's structure and ground state.", "r²SCAN puts the magnetic metals Cr, Fe and Co too low in energy beside many of their compounds, so one that has been made can seem unstable, most of all where that element is among its competing phases."], "caution": "Some of these results are doubtful; see the notes after them.", "values": {"sites": {"Ta": {"Vzz_1e21_V_per_m2": -6.87, "asymmetry": 0.0, "isotope": "181Ta", "quadrupole_coupling_size_MHz": 526, "highest_NQR_line_MHz": 113}, "Co": {"Vzz_1e21_V_per_m2": -3.35, "asymmetry": 0.0, "isotope": "59Co", "quadrupole_coupling_size_MHz": 34.0, "highest_NQR_line_MHz": 7.29}, "Ir": {"Vzz_1e21_V_per_m2": 13.8, "asymmetry": 0.16, "Vzz_axis": "along c", "isotope": "191Ir", "quadrupole_coupling_size_MHz": 272, "highest_NQR_line_MHz": 137}}}, "structure": {"cell": {"a": 3.882, "c": 3.739}, "sites": [["Ta", "1a", 0, 0, 0], ["Co", "1c", 0.5, 0.5, 0], ["Ir", "2e", 0, 0.5, 0.5]], "relaxed_in": "r²SCAN", "starting_structure": "a calculated one from the Alexandria database"}, "ground_state": {"method": "r²SCAN", "program": "dft", "energy_above_hull_meV_per_atom": 5, "magnetic_order": "antiferromagnetic"}, "notes_on_the_results": {"notes": ["By Löwdin's projections in the DFT code, Ir's d orbitals hold 7.96 electrons, and dxy + dx²−y² − (dxz + dyz)/2 − dz² is −0.02, with z along the axis of Vzz. These counts move charge from anions to cations, so they compare only between sites with like neighbours, and to about 0.03 electron. A positive imbalance makes Vzz more positive, but uneven p orbitals, which aren't counted, often outweigh it.", "The gradient at Ir is less sure than the known error says.", "At Ta and Co, a coarser mesh of k-points may change the gradient by up to a quarter, or by 0.04 × 10²¹ V/m² where it is small.", "The remaining notes are on the crystal's structure and ground state.", "Only some starts reach its moments, and DFT often gives such a metal moments that the real one lacks, so this one's may not be real."]}, "run_times": {"this_property": ["r²SCAN single point with electric field gradients (8 atoms, 3,564 k-points, spin-polarised): 58 s on 16 vCPUs (Intel Xeon).", "r²SCAN single point with electric field gradients on a coarser k-mesh as a check (8 atoms, 1,536 k-points, spin-polarised): 3.5 min on 4 vCPUs (Intel Xeon).", "r²SCAN single point (8 atoms, 784 k-points, spin-polarised): 1.8 min on 4 vCPUs (AMD EPYC).", "Together these used 36 vCPU-minutes."]}}